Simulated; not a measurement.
{"formula": "CuAgAu4", "space_group": "Cmmm", "property": "Mössbauer parameters", "of": {"nucleus": "197Au"}, "method": {"name": "r²SCAN", "program": "dft", "known_error": "Those of linear gold(I) were 11 to 38% too small, and those of square-planar gold(III) up to 1.9 mm/s off, most of all where the measured one is near zero."}, "notes": ["Spin–orbit coupling is left out, which can move the gradients at and beside Au. In our tests it moved some heavy elements' by next to nothing, and Bi's in Bi₂Se₃ by over half."], "caution": "Some of these results are doubtful; see the notes after them.", "values": {"sites": {"Au1": {"isomer_shift_mm_per_s": null, "quadrupole_splitting_mm_per_s": -0.5, "Vzz_1e21_V_per_m2": -4.7, "asymmetry": 0.18, "Vzz_axis": "along b (along its bonds to Au and Cu)"}, "Au2": {"isomer_shift_mm_per_s": null, "quadrupole_splitting_mm_per_s": -0.64, "Vzz_1e21_V_per_m2": -6.05, "asymmetry": 0.06, "Vzz_axis": "along b (along its bonds to Ag and Au)"}}}, "structure": {"cell": {"a": 4.813, "b": 8.704, "c": 4.792}, "sites": [["Cu", "2a", 0, 0, 0], ["Ag", "2c", 0.5, 0, 0.5], ["Au", "4i", 0, 0.3351, 0], ["Au", "4j", 0, 0.1608, 0.5]], "relaxed_in": "r²SCAN", "starting_structure": "a calculated one from the Alexandria database"}, "ground_state": {"method": "r²SCAN", "program": "dft", "energy_above_hull_meV_per_atom": 59, "magnetic_order": "none"}, "notes_on_the_results": {"notes": ["The parameters are for atoms at rest. Velocities are for the γ ray of 77.3 keV. The splitting has the sign of eQVzz, for the ground level's tabulated quadrupole moment Q of +547 mb (Stone, IAEA, INDC(NDS)-0833, 2021). A site's number counts its element's sites in the structure's order.", "At Au1 the isomer shift comes out as +0.52 mm/s.", "At Au2 the isomer shift comes out as +0.46 mm/s.", "At Au2, a coarser mesh of k-points changes the quadrupole splitting by 0.04 mm/s.", "By Löwdin's projections in the DFT code, Au1's d orbitals hold 9.79 electrons, and dxy + dx²−y² − (dxz + dyz)/2 − dz² is +0.01, with z along the axis of Vzz; Au2's d orbitals hold 9.79 electrons, and dxy + dx²−y² − (dxz + dyz)/2 − dz² is +0.01, with z along the axis of Vzz. These counts move charge from anions to cations, so they compare only between sites with like neighbours, and to about 0.03 electron. A positive imbalance makes Vzz more positive, but uneven p orbitals, which aren't counted, often outweigh it.", "The isomer shift is against a source in Pt, from the density at the nucleus by a straight line that is fitted to the measured shifts of 12 sites. It misses those by nearly a fifth of their range, so the shift isn't given as a value."]}, "run_times": {"this_property": ["r²SCAN single point with electric field gradients (6 atoms, 3,888 k-points): 58 s on 4 vCPUs (Intel Xeon).", "r²SCAN single point with electric field gradients on a coarser k-mesh as a check (6 atoms, 1,890 k-points): 35 s on 4 vCPUs (Intel Xeon).", "r²SCAN single point (6 atoms, 800 k-points): 22 s on 4 vCPUs (AMD EPYC).", "Together these used 7.7 vCPU-minutes."]}}